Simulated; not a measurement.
{"formula": "TiTaPd2", "space_group": "P4/mmm", "property": "magnetic moments under pressure", "method": {"name": "r²SCAN, from cells of slightly less and more volume with the shape and atoms relaxed, at 0 K", "program": "dft", "known_error": "In our tests of r²SCAN on three strongly magnetic metals, the net moment's fall with pressure was within 12% of the measured one in two of them, but three times too small in YFe₂, and in 29 crystals whose d ln m/d ln V was 1 or more, another meta-GGA found no magnetic order in half, and typically differed by a factor of two in the rest."}, "notes": ["The values leave out spin–orbit coupling.", "The remaining notes are on the crystal's structure and ground state.", "r²SCAN can give a metal moments that are too large, or that the real one lacks, and can choose the wrong order."], "caution": "The crystal's structure or ground state is in some doubt; see the notes after the results.", "values": {"log_moment_slope_with_log_volume": 1.11, "hydrostatic_bulk_modulus_GPa": 192}, "structure": {"cell": {"a": 2.813, "c": 7.953}, "sites": [["Ti", "1a", 0, 0, 0], ["Ta", "1b", 0, 0, 0.5], ["Pd", "2h", 0.5, 0.5, 0.2447]], "relaxed_in": "r²SCAN", "starting_structure": "a calculated one from the Alexandria database"}, "ground_state": {"method": "r²SCAN", "program": "dft", "energy_above_hull_meV_per_atom": 83, "magnetic_order": "antiferromagnetic", "kind_of_order_is_decided_in_this_method": false}, "notes_on_the_results": {"notes": ["With 2% less and more volume (steps of 0.02 in ln V), and the shape and atoms relaxed, in the same magnetic order, the pressure changes by +4.01 and −3.65 GPa, which is a bulk modulus of 192 GPa. Each 1% of volume changes a by 0.35% and c by 0.31%.", "The integral of the spin density's size, which is 0.21 μB per atom, changes by −2.16% when squeezed and by +2.28% when stretched, so d ln m/d ln V is 1.11.", "The remaining notes are on the crystal's structure and ground state.", "The magnetic order is undecided, since the lowest states are too close to rank with confidence."]}, "run_times": {"this_property": ["r²SCAN relaxation in a fixed cell, 5 runs (8 atoms, 676 k-points, spin-polarised): from 9 s (2 steps) to 28 s (3 steps) on 16 vCPUs, summing to 81 s."]}}